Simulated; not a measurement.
{"formula": "NiIrGe2", "space_group": "Pmc2_1", "property": "relaxed structure and formation energy", "method": {"name": "r²SCAN", "program": "our DFT code", "known_error": "On alloys and other crystals with few anions or none in our tests, it missed measured formation enthalpies by 0.05 eV per atom and volumes by 1.5% on average. Its competing phases and elements may have used any of our builds. Put on one zero, their energies agreed within 0.13 meV per atom in nine of ten, but about one magnetic run in fifty ended in another state."}, "notes": ["A learned potential took the relaxation's first steps, and DFT finished it. No distortion of lower symmetry was looked for, except any that an order of spins or orbitals brings, so the crystal may be unstable against one.", "The values with spin–orbit coupling rest on a further run, with no atom moved. All the others leave it out. In our tests on six compounds, our DFT code and VASP differed by 0.01 eV per atom on average in the coupling's effect on the formation energy.", "The hull is built from a list of measured and predicted phases of these elements, in the same method. Most of those were relaxed by a learned potential and then loosely by DFT, which in a few left the potential's cell as it was.", "In our tests the cohesive energies of 22 transition metals missed by 0.4 eV per atom on average, and a compound carries its elements' errors in proportion.", "The states at the Fermi level are averaged over about 0.1 eV.", "A label such as Ge1 counts that element's sites, in the structure's order.", "The formation energy is relative to ferromagnetic fcc Ni, fcc Ir and diamond Ge."], "structure": {"cell": {"a": 3.524, "b": 6.025, "c": 5.456}, "sites": [["Ni", "2a", 0, 0.0524, 0], ["Ir", "2b", 0.5, 0.4447, 0.0047], ["Ge", "2a", 0, 0.3217, 0.314], ["Ge", "2b", 0.5, 0.1581, 0.6904]], "relaxed_in": "r²SCAN", "before_relaxation": {"source": "a calculated one from the Open Quantum Materials Database", "space_group": "Pmc2_1", "cell": {"a": 3.494, "b": 6.123, "c": 5.541}, "sites": [["Ni", "2a", 0, 0.0528, 0], ["Ir", "2b", 0.5, 0.4411, 0.0056], ["Ge", "2a", 0, 0.3192, 0.3147], ["Ge", "2b", 0.5, 0.16, 0.6896]]}}, "values": {"formation_energy_eV_per_atom": -0.311, "energy_above_hull_meV_per_atom": 27, "cohesive_energy_eV_per_atom": 5.19, "band_gap_eV": 0.0, "states_at_fermi_level_per_eV_per_atom": 0.29, "unenhanced_sommerfeld_coefficient_mJ_per_K2_per_mol_of_atoms": 0.68, "density_g_per_cm3": 11.36, "volume_Å3_per_atom": 14.48, "magnetic_order": "none", "formation_energy_with_spin_orbit_eV_per_atom": -0.299, "band_gap_with_spin_orbit_eV": 0.0, "states_at_fermi_level_with_spin_orbit_per_eV_per_atom": 0.29, "dimensions_of_bonding": 3, "is_polar": true, "nearest_neighbours_Å": {"Ni–Ge": 2.36, "Ir–Ge": 2.43}, "neighbours": {"Ni": "6 Ge at 2.36 to 2.52 Å, 2 Ni at 2.80 Å and 2 Ir at 2.95 Å", "Ir": "6 Ge at 2.43 to 2.60 Å, 2 Ir at 2.81 Å and 2 Ni at 2.95 Å", "Ge1": "2 Ni at 2.36 and 2.47 Å, 4 Ir (2 at 2.48 and 2 at 2.55 Å) and 2 Ge at 2.88 Å", "Ge2": "4 Ni (2 at 2.41 and 2 at 2.52 Å), 2 Ir at 2.43 and 2.60 Å and 2 Ge at 2.88 Å"}, "lowest_mixture_of_other_formulas": [{"formula": "Ir4Ge5", "space_group": "P-4c2", "share_of_atoms": 0.5, "formation_energy_eV_per_atom": -0.355, "structure_is_from": "the Materials Project"}, {"formula": "Ni3Ge2", "space_group": "Pnma", "share_of_atoms": 0.278, "formation_energy_eV_per_atom": -0.271, "structure_is_by_analogy": true}, {"formula": "Ni3IrGe4", "space_group": "Pm", "share_of_atoms": 0.222, "formation_energy_eV_per_atom": -0.293, "structure_is_from": "OQMD"}], "energy_above_that_mixture_meV_per_atom": 7}, "notes_on_the_results": {"notes": ["The crystal lies 27 meV per atom above another structure of this formula, one from OQMD in space group Pmn2_1. That structure has a formation energy of −0.338 eV per atom and 14.6 Å³ per atom, and is listed with 8 atoms in its primitive cell. On its own mesh of k-points, that structure's gap is zero in r²SCAN.", "No lower state came from starting with parallel spins."]}, "run_times": {"relaxation_and_ground_state": ["The learned potential PET-OMat, first guess at the structure, which DFT may not use (8 atoms): 18 s on 4 vCPUs (Intel Xeon).", "Our DFT code, r²SCAN single point, 5 runs (8 atoms): from 22 s (280 k-points, light settings) to 60 s (756 k-points) on 4 vCPUs (Intel Xeon), summing to 2.6 min.", "Our DFT code, r²SCAN relaxation (8 atoms, 320 k-points, 6 steps): 15 s on 16 vCPUs (Intel Xeon).", "Our DFT code, r²SCAN single point with band energies (8 atoms, 400 k-points, bands at 315 k-points): 10 s on 16 vCPUs (AMD EPYC).", "Our DFT code, r²SCAN single point with density of states (8 atoms, 250 k-points, 2,000-point k-mesh for the density of states): 14 s on 16 vCPUs (AMD EPYC).", "Our DFT code, r²SCAN+SOC single point with density of states (8 atoms, 250 k-points, 2,000-point k-mesh for the density of states): 43 s on 16 vCPUs (AMD EPYC).", "Together these used 34 vCPU-minutes."]}}